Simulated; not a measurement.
{"material": "amorphous Ge₃₁Ga₉Se₃₃Te₂₇", "family": "selector and phase-change alloys", "design": {"base": "Se", "second": "Ge", "second_percent": 31, "third": "Ga", "third_percent": 9, "fourth": "Te", "fourth_percent": 27}, "nominal_atomic_percent": {"Ga": 9.0, "Ge": 31.0, "Se": 33.0, "Te": 27.0}, "method": "One cell of this glass, which learned potentials quenched from the melt and DFT then relaxed. One cell's values scatter about the glass's. The melts were cooled under a load, which was chosen to bring six trial glasses near their measured densities. So fast a quench leaves more disorder than a real glass has, and the composition may really crystallise or unmix. VASP then calculated the cells in r²SCAN+rVV10 at one k-point, without spin. A cell counts as relaxed if no force is over 0.15 eV/Å. A learned potential proposes how the ions follow a strain or a field, and directions in which it slides are pinned. That can leave one cell's modulus a fifth too high. The moduli are Voigt's averages, an upper bound. Neighbours are counted within 0.4 Å of the sum of their covalent radii but not across four-membered rings, and their means are over the atoms. The mean bond length averages each kind of bond's median. The formation energy is from the elements' crystals and molecules, whose runs had their own cutoff and k-meshes, with no correction. The electrons' responses are plain r²SCAN's. The spectrum is of independent electrons on a finer mesh, with the empty bands raised by HSE06's shift. Tauc's line is fitted where α is 100,000 to 400,000 per cm. The index is at 1550 nm, from that spectrum alone. The index leaves out the defects' absorption, below the Tauc gap or under 0.25 eV in r²SCAN. A nearly gapless cell's index can be a fifth from the others'.", "check_against_measurements": {"summary": "Against measurements on chalcogenide films and glasses, this method's mean error, and its root-mean-square error in a change, were: density 3% low and 4% (32 cases, and 1 with no value); Young's modulus 14% low and 20% (32 cases); index 7% high and 11% (18 cases); dielectric constant κ 4% high and 24% (8 cases, and 2 with no value); Tauc gap 22% low and 29% (27 cases). Over amorphous materials of all sorts, they were 1% high and 2% for 50 bond lengths, and 1% high and 13% for 53 coordination numbers. Between like materials the Tauc gap did no better than predicting no change. There were too few cases to judge dielectric constant κ. No formation energy or thermal conductivity was compared.", "properties": {"density": {"bar": "met", "least_change_taken_as_resolved": "10%"}, "Young's modulus": {"bar": "missed, with an error in a change of 20%, against a bar of 13% and 44% for predicting no change", "least_change_taken_as_resolved": "22%"}, "refractive index": {"bar": "missed, with an error in a change of 11%, against a bar of 3.5% and 22% for predicting no change", "least_change_taken_as_resolved": "13%"}, "mean bond length": {"bar": "missed, with an error in a change of 2.7% among films, against a bar of 2% and 22% for predicting no change", "least_change_taken_as_resolved": "4%"}, "mean coordination number": {"bar": "missed, with an error in a change of 13% (15% among films), against a bar of 10% and 69% for predicting no change", "least_change_taken_as_resolved": "17%"}}, "failed": {"Tauc gap, between like materials": "an error in a change of 29%, against a bar of 9% and 24% for predicting no change"}}, "atoms_in_the_cell": {"Ga": 10, "Ge": 31, "Se": 33, "Te": 27}, "density_g_per_cm3": 4.885, "youngs_modulus_gpa": 21.84, "mean_coordination": 2.851, "mean_bond_length_angstrom": 2.534, "formation_energy_ev_per_atom": -0.165, "bulk_modulus_gpa": 16.24, "shear_modulus_gpa": 8.559, "failures": [], "structure_from_the_learned_potential": {"cubic_cell_side_angstrom": 14.403, "positions_angstrom": {"Ga": [[9.23, 4.595, 12.303], [0.97, 3.046, 1.393], [13.755, 13.262, 6.227], [2.18, 2.98, 9.842], [8.206, 6.447, 1.292], [8.56, 8.34, 12.612], [13.785, 9.811, 4.191], [10.97, 7.287, 10.573], [9.361, 1.63, 4.853], [2.641, 10.375, 1.861]], "Ge": [[13.16, 9.833, 8.522], [6.938, 3.88, 5.771], [2.719, 12.651, 4.206], [7.936, 12.76, 2.876], [1.532, 0.433, 3.866], [0.96, 4.829, 4.735], [0.406, 0.896, 12.826], [10.551, 10.724, 10.988], [2.081, 13.556, 10.223], [4.277, 10.025, 7.017], [3.306, 5.643, 7.173], [8.146, 0.6, 7.64], [3.474, 12.364, 6.56], [10.414, 1.268, 12.937], [7.456, 11.047, 5.757], [2.268, 5.102, 12.853], [9.956, 3.305, 1.37], [10.929, 12.488, 4.93], [12.325, 6.526, 5.639], [7.56, 3.014, 0.862], [3.359, 8.266, 13.406], [3.549, 6.994, 10.192], [2.07, 11.84, 13.128], [9.051, 5.176, 5.051], [11.893, 6.329, 3.076], [4.678, 1.83, 8.572], [2.129, 9.067, 9.54], [8.363, 14.256, 13.645], [3.119, 3.711, 4.04], [1.317, 6.59, 1.822], [7.292, 9.326, 8.874]], "Se": [[6.712, 13.137, 5.019], [1.768, 6.974, 4.259], [1.693, 5.245, 10.412], [6.999, 1.913, 4.51], [3.691, 1.424, 4.305], [11.466, 1.667, 0.735], [1.205, 7.393, 13.059], [10.357, 5.852, 6.906], [12.647, 8.924, 6.123], [4.889, 5.11, 5.11], [5.14, 6.071, 8.691], [4.878, 6.908, 12.187], [2.823, 2.825, 7.49], [7.276, 8.286, 0.184], [0.897, 0.665, 1.606], [5.961, 9.197, 5.528], [2.485, 8.47, 7.124], [1.824, 10.346, 4.212], [10.186, 1.942, 7.002], [3.982, 10.457, 12.764], [13.133, 12.188, 3.972], [13.894, 4.224, 2.955], [10.092, 14.202, 3.443], [0.784, 10.994, 0.507], [4.226, 2.27, 10.853], [0.587, 11.84, 11.308], [6.672, 4.778, 2.112], [14.258, 8.006, 9.6], [10.763, 9.095, 9.006], [3.127, 4.151, 1.698], [8.204, 11.437, 7.91], [4.978, 10.231, 9.252], [10.48, 3.558, 3.758]], "Te": [[4.335, 12.294, 2.246], [9.132, 14.353, 10.114], [10.479, 5.552, 0.116], [6.751, 0.558, 1.24], [11.478, 12.756, 7.403], [8.438, 6.472, 10.711], [11.2, 8.678, 12.826], [3.77, 8.026, 1.572], [7.02, 3.058, 8.339], [14.12, 1.28, 5.496], [11.961, 12.401, 0.15], [14.001, 4.942, 6.926], [3.196, 14.162, 12.828], [14.366, 3.626, 13.481], [1.131, 12.038, 7.696], [12.608, 5.337, 10.263], [13.188, 8.479, 2.063], [9.277, 11.855, 14.346], [7.829, 10.448, 11.301], [4.995, 13.635, 8.353], [7.055, 3.338, 12.793], [12.201, 13.842, 12.223], [6.805, 13.994, 11.575], [9.103, 7.315, 3.612], [9.489, 10.511, 4.128], [10.861, 3.137, 10.873], [0.205, 1.278, 10.114]]}}, "structure_relaxed_by_dft": {"cubic_cell_side_angstrom": 14.517, "positions_angstrom": {"Ga": [[9.241, 4.646, 12.41], [0.945, 3.085, 1.457], [13.82, 13.333, 6.276], [2.271, 3.004, 9.95], [8.193, 6.508, 1.278], [8.574, 8.399, 12.671], [13.881, 9.868, 4.211], [11.026, 7.369, 10.668], [9.432, 1.621, 4.808], [2.604, 10.417, 1.891]], "Ge": [[13.235, 9.877, 8.586], [6.985, 3.886, 5.751], [2.718, 12.715, 4.264], [8.002, 12.842, 2.863], [1.55, 0.404, 3.935], [0.998, 4.809, 4.819], [0.51, 0.967, 13.009], [10.6, 10.805, 10.995], [2.096, 13.65, 10.345], [4.26, 10.139, 7.102], [3.329, 5.704, 7.18], [8.264, 0.66, 7.696], [3.413, 12.467, 6.644], [10.657, 1.256, 13.128], [7.469, 11.173, 5.802], [2.31, 5.251, 13.016], [9.991, 3.368, 1.372], [10.963, 12.565, 4.931], [12.458, 6.575, 5.609], [7.605, 3.021, 0.876], [3.388, 8.381, 13.477], [3.538, 7.076, 10.254], [2.036, 11.925, 13.257], [9.079, 5.225, 5.059], [12.163, 6.301, 3.036], [4.696, 1.777, 8.546], [2.12, 9.16, 9.607], [8.54, 14.402, 13.784], [3.145, 3.628, 4.182], [1.499, 6.523, 1.839], [7.275, 9.343, 8.873]], "Se": [[6.762, 13.259, 4.995], [1.886, 6.921, 4.263], [1.737, 5.254, 10.561], [7.065, 1.924, 4.481], [3.753, 1.355, 4.377], [11.616, 1.8, 0.787], [1.23, 7.556, 13.083], [10.451, 5.967, 6.864], [12.736, 8.958, 6.121], [4.924, 5.121, 5.148], [5.122, 6.07, 8.763], [4.912, 7.022, 12.25], [2.806, 2.816, 7.569], [7.289, 8.354, 0.132], [0.818, 0.7, 1.695], [5.964, 9.319, 5.615], [2.509, 8.522, 7.179], [1.81, 10.412, 4.236], [10.257, 1.979, 6.968], [3.99, 10.602, 12.879], [13.185, 12.244, 4.0], [13.965, 4.247, 3.07], [10.162, 14.292, 3.385], [0.762, 11.02, 0.503], [4.319, 2.178, 10.86], [0.537, 11.952, 11.44], [6.692, 4.79, 2.116], [14.336, 8.078, 9.715], [10.814, 9.13, 9.025], [3.121, 4.13, 1.831], [8.22, 11.509, 7.972], [5.002, 10.334, 9.339], [10.516, 3.617, 3.762]], "Te": [[4.321, 12.333, 2.273], [9.367, 0.217, 10.186], [10.465, 5.634, 0.091], [6.834, 0.538, 1.257], [11.497, 12.872, 7.414], [8.506, 6.506, 10.77], [11.21, 8.82, 12.904], [3.809, 8.085, 1.544], [7.026, 3.109, 8.315], [14.254, 1.251, 5.577], [12.054, 12.596, 0.372], [14.109, 5.045, 6.98], [3.213, 14.226, 12.975], [0.029, 3.718, 13.629], [1.054, 12.127, 7.783], [12.727, 5.439, 10.52], [13.455, 8.455, 2.09], [9.446, 11.96, 14.285], [7.862, 10.495, 11.304], [5.108, 13.724, 8.304], [7.061, 3.384, 12.915], [12.455, 13.912, 12.497], [7.095, 14.166, 11.592], [9.079, 7.34, 3.611], [9.516, 10.551, 4.197], [11.021, 3.205, 11.094], [0.257, 1.321, 10.285]]}}, "run_times": ["melt and quench on a learned NEP in LAMMPS, and an anneal on PET-MAD-S 1.6, 6 runs (96 to 101 atoms): 693 to 752 s each on 4 vCPUs (Intel Xeon).", "r²SCAN+rVV10 relaxation in VASP, 6 runs (96 to 101 atoms): 620 to 1,732 s each on 16 vCPUs (AMD EPYC, Intel Xeon).", "r²SCAN response to a field in VASP, 4 runs (96 to 101 atoms): 2,425 to 6,991 s each on 16 vCPUs (AMD EPYC, Intel Xeon).", "r²SCAN+rVV10 force constants in VASP, 3 runs (96 to 101 atoms): 603 to 810 s each on 16 vCPUs (AMD EPYC, Intel Xeon).", "r²SCAN+rVV10 elastic constants in VASP, 6 runs (96 to 101 atoms): 949 to 1,571 s each on 16 vCPUs (AMD EPYC, Intel Xeon).", "HSE06 levels in VASP, 4 runs (96 to 101 atoms): 174 to 345 s each on 16 vCPUs (AMD EPYC).", "r²SCAN optical spectrum in VASP, 4 runs (96 to 101 atoms): 728 to 965 s each on 16 vCPUs (AMD EPYC).", "r²SCAN+rVV10 force constants in VASP, with no result: 317 s on 16 vCPUs (Intel Xeon)."]}